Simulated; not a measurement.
{"formula": "Sr2Ca3Rh2", "space_group": "C2/m", "property": "optical response and colour of a metal", "method": {"name": "r²SCAN", "program": "dft", "known_error": "In our tests on 21 metals, its reflectance near 633 nm missed the measured one by 4 percentage points in the median, but by 19 to 28 in copper, TiN and AuAl₂, and in an earlier test by 38 in VN."}, "notes": ["The spectrum is that of independent particles, without local fields or spin–orbit coupling. The free electrons' damping isn't calculated, but taken as 0.1 eV. The transitions between bands are smeared by 0.1 eV, and their lifetimes, which would smooth peaks and dips, are left out.", "A reflectance is a flat surface's at normal incidence, and the colour is that of its mirror reflection in daylight. They and ε are means over polarisations. The film is free-standing and has that mean ε, and the sunlight is AM1.5G. The sphere is far smaller than the wavelength, and a value for a range is a mean over photon energy. The dip is the lowest clear local minimum from 390 to 750 nm, and its place is only rough.", "The lowest plasmon is taken as the first energy at which ε₁ rises through zero with an ε₂ under 2, or under 5 if that zero is sharp. The strongest peak of energy loss can lie far higher."], "structure": {"cell": {"a": 12.339, "b": 4.205, "c": 8.903, "beta": 112.97}, "sites": [["Sr", "4i", 0.3351, 0, 0.1954], ["Ca", "2a", 0, 0, 0], ["Ca", "4i", 0.1324, 0, 0.425], ["Rh", "4i", 0.3385, 0, 0.7803]], "relaxed_in": "r²SCAN", "starting_structure": "a calculated one from the Alexandria database"}, "values": {"unscreened_plasma_energy_of_free_electrons_eV": 3.02, "least_unscreened_plasma_energy_over_polarisations_eV": 2.8, "polarisation_of_plasmon_and_onset": "in the direction in which the crystal conducts best", "lowest_plasmon_eV": 5.95, "interband_onset_eV": null, "reflectance_percent": {"450 nm": 50, "550 nm": 49, "633 nm": 52, "650 nm": 52}, "permittivity_at_633_nm": {"ε1": -2.6, "ε2": 14}, "dip_in_reflectance": {"wavelength_nm": 490, "reflectance_percent": 48}, "interband_ε2": {"0.5 eV": 43, "0.75 eV": 28, "1 eV": 23, "1.25 eV": 19, "1.5 eV": 17, "2 eV": 14, "3 eV": 8.9, "5 eV": 2.2}, "plasmonic_quality_−ε1/ε2_at_633_nm": 0.18, "colour_CIELAB": {"L*": 76, "a*": 3, "b*": 0, "C*": 3}, "sunlight_absorbed_by_an_opaque_piece_percent": 46, "daylight_through_a_10_nm_film_percent": 35, "width_of_hyperbolic_range_eV": 0.0, "absorption_of_a_small_sphere_in_water_um2_per_um3": {"400 to 700 nm": 24, "700 to 1350 nm": 7.6}, "mean_interband_ε2_from_800_to_2500_nm": 24}, "ground_state": {"method": "r²SCAN", "program": "dft", "energy_above_hull_meV_per_atom": 43, "magnetic_order": "none"}, "notes_on_the_results": {"notes": ["The free electrons' plasma energy is 3.02 eV (3.4 at 9° from a, 2.8 nearly perpendicular to the ab plane and 2.8 along b). The plasmon is given for light polarised in the direction in which the crystal conducts best. With the transitions between bands, the lowest plasmon lies at 5.95 eV, where that polarisation's ε₁ rises through zero and ε₂, with the free electrons' part, is 1.7.", "Up to 8 eV, the mean ε₂ of the transitions between bands has a local peak of 2.6 at 6.7 eV. For light polarised in the direction in which the crystal conducts best, the ε₂ of the transitions between bands is already over 1 at 0.3 eV, the lowest energy that is looked at, so no onset is given. A clear window, in which it stays under 1 just above the plasmon, is looked for only where the plasmon lies under 5 eV.", "At 633 nm, depending on the polarisation, the reflectance runs from 51 to 54%, a contrast of 4 points by the unrounded values.", "Between 0.5 and 5 eV, a small sphere of it in water absorbs with its most prominent peak at 4.64 eV, where its cross-section for each volume is 140 μm² per μm³ and ε is −2.3 + 2.4i for the polarisation that absorbs most. The sphere's plasmon needs ε₁ near −3.5 and a small ε₂.", "From 0.86 eV to 1.90 eV, ε₁ is negative for one polarisation and positive for another, and that is the widest of several such stretches. But to count as hyperbolic it has to be larger in size than ε₂ in both, and no such range is 0.05 eV wide. Within that stretch it comes nearest at 1.24 eV, where ε is −7.0 + 20i at 9° from a and 3.7 + 19i nearly perpendicular to the ab plane."]}, "run_times": {"this_property": ["r²SCAN single point with independent-particle optics (7 atoms, 288 k-points, 136 bands, k·p interpolation between the k-points): 2.6 min on 4 vCPUs (AMD EPYC)."]}}